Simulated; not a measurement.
{"step": "Rh(CH2CHCHCH2)(Cp)* + O* → Rh(Cp)* + CH2CHCHCH2O*", "abbreviations": {"Cp": "cyclopentadienyl, C5H5"}, "face": "Rh(111)", "about": "Part of a network of reactions for the thermal atomic layer deposition of Rh on itself. The slab was cut from the crystal at rev-vdW-DF2's lattice (a = 3.811 Å), and is 6.6 Å thick, with its lowest 50% of atoms held. In rev-vdW-DF2's tests of this slab with Cl, CO and an adatom, a finer k-mesh than the energies' moved an energy of adsorption by up to 0.01 eV (0.6%), a wider cell (where the site was the same) by 0.04 eV (2.1%), and more held layers by 0.06 eV (3.0%), where the percentages are of those energies' mean size. The clean slab has no moment in rev-vdW-DF2, but r²SCAN+rVV10 has a magnetic state that is 3 meV an atom lower, which isn't used.", "method": "Plane-wave PAW DFT in our DFT code. rev-vdW-DF2 made the structures and vibrations, from starts that learned potentials proposed, and r²SCAN+rVV10, optB88-vdW and RPBE are single points on those structures. optB88-vdW is close kin to rev-vdW-DF2, so their agreement shows little, and RPBE has no dispersion, so it binds large fragments too weakly. A star marks what is adsorbed. Each fragment is alone in its cell on a clean face, where a film that grows is crowded and rough. Energies are electronic, with no zero-point energy unless they say so. The slab is Rh100, with its lowest 50 atoms held, in a cell of 1.57 nm² by 25 Å, with a dipole correction. Its k-mesh is 2×2 shifted for structures and 3×3 for energies, which are extrapolated from a Gaussian smearing of 0.2 eV. Each energy had a search for lower electronic states. rev-vdW-DF2's also tested for a magnet, and the other methods have spin only where it found one. Wavenumbers are with the slab held still, so by the reduced mass the stretch of a bond to one of its atoms is too low, by up to about half where that atom is much the lighter. Reactants and products are each at their lowest found, and apart, from runs that aren't among those timed here. For a metal complex that any cycle doses, a whole silane, H2, O2, O3 and N2O, that is only among the forms in which it lands from the gas. Atoms count as bonded within 1.22 times the sum of their covalent radii plus 0.1 Å, and hollows of different stacking aren't told apart.", "search": "The learned potential PET-MAD began 64 scans, and refined the lowest. Another learned potential climbed from 32 copies of the lowest tops. DFT tried 3 of the lowest paths, and a lower one may exist. Moves between sites and conformers are taken to be faster than the step. One calculator jumped between all these structures, which is the likely cause of any warning on its trajectory's energy.", "known_errors": ["Against 15 barriers of small molecules on Ru, Rh, Ir and NiAl, derived from measurements (three are those of functionals that match molecular beams, one of them RPBE), the mean absolute error was 0.41 eV (46% of the mean size) in rev-vdW-DF2, 0.50 (55%) in r²SCAN+rVV10, 0.35 (39%) in optB88-vdW and 0.16 (18%) in RPBE. On average rev-vdW-DF2 put the 7 from the gas 0.56 eV (77%) too low, the 5 splittings on the surface 0.29 eV (31%) too low and the 3 recombinations 0.28 eV (22%) too high. In rev-vdW-DF2, 29 differences between them of over 0.2 eV (0.87 on average) were 58% off, and 86% had the right sign. So rev-vdW-DF2 missed our pass mark (0.2 eV and 25%, with differences under 50% off and 85% right in sign). RPBE met it. Trends between faces are barely tested. No measured case had a halogen, a precursor or a large ligand, or was on Mo or a silicide.", "In all 26 whole reactions that were checked against tabulated enthalpies (of metal halides, carbonyls and RuO₄), all four methods put the way from the gaseous precursor to the film too far uphill, by a mean 1.6 to 1.9 eV a molecule (47% to 57% of the mean size). Their spread doesn't show this error, and how it's shared among the steps is unknown.", "A random 162 steps were searched again on PET-MAD alone, about three times as hard and from another seed. In rev-vdW-DF2 its top was over 0.1 eV lower (about 14% of a typical barrier) in 24, and that much higher in 11. Only 10 of the lower ones were converged saddles that lead to the products, and those were at most 0.5 eV lower.", "As a test of the program alone, VASP made r²SCAN+rVV10 single points on the same structures for 1099 steps of smaller fragments without spin. Its barriers differed from our DFT code's by a mean 0.004 eV (0.6% of their mean size), and by at most 0.03."], "outcome": "The top is a saddle that was converged on DFT's forces, with a negative curvature along its mode. DFT relaxations from its two sides gave the structures before and after it. Those could stop at 0.05 eV/Å, so either may be a shelf and no true minimum. It's the highest point of a path of several stages, not all of which DFT followed.", "top_above_the_reactants_eV": {"r²SCAN+rVV10": 2.27, "optB88-vdW": 2.19, "RPBE": 2.58}, "reaction_energy_eV": {"rev-vdW-DF2": 0.06, "r²SCAN+rVV10": 0.07, "optB88-vdW": 0.0, "RPBE": -0.29, "range": "0.36 eV, 343% of their mean size (0.07 eV without RPBE)", "signs": "differ, but only by RPBE's"}, "rates": {"about": "By transition-state theory, at kT/h over the highest in free energy of the top and the two sides, with no tunnelling, diffusion or count of equivalent paths. Where two fragments meet, a constant is per site, and is to be multiplied by both coverages. The adsorbate's atoms vibrate harmonically on a rigid slab, with imaginary modes and those under 50 cm⁻¹ raised to that, which understates the entropy of what is loosely bound.", "°C": [200, 300, 400], "forward": {"rev-vdW-DF2_zero_point_change_to_the_top_eV": -0.11, "rev-vdW-DF2_prefactor_over_the_top_at_300_°C_per_s": "1.6e+12", "log10_rate_constant_per_s": {"rev-vdW-DF2": [-9.6, -5.8, -3.1], "r²SCAN+rVV10": [-10.9, -6.9, -4.0], "optB88-vdW": [-10.0, -6.1, -3.3], "RPBE": [-14.2, -9.6, -6.3], "range": [4.6, 3.8, 3.2], "range_without_RPBE": [1.3, 1.1, 0.9]}}, "backward": {"rev-vdW-DF2_zero_point_change_to_the_top_eV": -0.2, "rev-vdW-DF2_prefactor_over_the_top_at_300_°C_per_s": "5.0e+11", "log10_rate_constant_per_s": {"rev-vdW-DF2": [-8.5, -4.9, -2.4], "r²SCAN+rVV10": [-9.7, -5.9, -3.2], "optB88-vdW": [-9.6, -5.8, -3.1], "RPBE": [-16.8, -11.7, -8.2], "range": [8.3, 6.8, 5.8], "range_without_RPBE": [1.2, 1.0, 0.8]}}}, "in_rev-vdW-DF2": {"apart": {"Rh(CH2CHCHCH2)(Cp)*": "Rh to 3 Rh; C to 1 Rh (×5)", "O*": "O to 3 Rh", "Rh(Cp)*": "Rh to 3 Rh", "CH2CHCHCH2O*": "C to 1 Rh (×3); O to 2 Rh"}, "along_the_path": {"before": {"eV_against_the_top_on_the_structures_mesh": -1.78, "parting_Rh1–C9_Å": 2.09, "forming_C9–O22_Å": 3.34, "bonded": "Rh to 3 Rh; C to 1 Rh (×5); O to 3 Rh"}, "top": {"eV_against_the_top_on_the_structures_mesh": 0.0, "parting_Rh1–C9_Å": 3.2, "forming_C9–O22_Å": 2.02, "bonded": "Rh to 3 Rh; C to 1 Rh (×4); C to 2 Rh; H to 1 Rh; O to 2 Rh"}, "after": {"eV_against_the_top_on_the_structures_mesh": -0.78, "parting_Rh1–C9_Å": 3.09, "forming_C9–O22_Å": 1.43, "bonded": "Rh to 3 Rh; C to 1 Rh (×4); C to 2 Rh; H to 1 Rh; O to 2 Rh"}}, "at_the_top": {"bonds_to_the_slab_Å": {"Rh1–Rh(s)": [2.52, 2.53, 2.71], "C2–Rh(s)": [2.13], "C5–Rh(s)": [2.25], "C7–Rh(s)": [2.26], "C18–Rh(s)": [2.12], "C20–Rh(s)": [2.25, 2.35], "H21–Rh(s)": [2.0], "O22–Rh(s)": [2.01, 2.04]}, "own_bonds_Å": {"C2–C5": 1.45, "C5–C7": 1.46, "C7–C9": 1.41, "Rh1–C12": 2.16, "Rh1–C14": 2.1, "C12–C14": 1.44, "Rh1–C16": 2.23, "C14–C16": 1.44, "C16–C18": 1.49, "C12–C20": 1.49, "C18–C20": 1.5}, "bader_charge_e": -0.74, "bader_charges_e": {"Rh1": 0.18, "C2": -0.09, "C5": -0.11, "C7": -0.07, "C9": 0.09, "C12": -0.06, "C14": -0.1, "C16": -0.06, "C18": -0.08, "C20": -0.16, "O22": -0.75}, "work_function_eV": {"clean": 5.42, "with_it": 4.38}, "d_band_centre_of_the_bonded_atoms_when_clean_eV": -1.77, "largest_move_of_a_slab_atom_Å": 0.15, "wavenumbers_cm-1": "448i 66 87 107 123 134 152 161 169 228 232 257 262 288 311 334 384 385 437 462 502 538 551 646 705 740 750 777 806 822 845 849 877 886 900 914 931 960 968 1012 1014 1040 1042 1059 1151 1162 1195 1235 1255 1315 1325 1343 1367 1400 1425 2536 2738 2904 2907 2921 2946 3014 3086 3097 3102 3111", "structure_Å": "Rh1 0.00 0.00 2.06; C2 -1.86 3.21 2.17; H3 -1.83 4.19 2.65; H4 -1.08 2.52 2.53; C5 -3.19 2.64 2.02; H6 -4.01 3.41 2.08; C7 -3.72 1.31 2.26; H8 -4.82 1.30 2.31; C9 -3.10 0.18 2.82; H10 -3.70 -0.49 3.45; H11 -2.02 0.21 3.05; C12 1.69 -1.06 2.88; H13 2.60 -0.50 3.09; C14 0.54 -1.13 3.74; H15 0.40 -0.65 4.71; C16 -0.40 -1.97 3.04; H17 -1.41 -2.19 3.40; C18 0.33 -2.88 2.12; H19 0.36 -3.93 2.45; C20 1.65 -2.20 1.92; H21 2.58 -2.85 1.97; O22 -3.02 -1.34 1.50; Rh(s) -1.62 -0.89 0.08; Rh(s) 1.20 -1.00 0.08; Rh(s) -0.21 1.45 0.00; Rh(s) -1.56 3.72 0.13; Rh(s) -3.01 1.45 0.12; Rh(s) -0.24 -3.27 0.11; Rh(s) 2.50 -3.30 0.02; Rh(s) -4.31 -0.94 0.01"}}, "notes": ["Whatever has over nine atoms other than H is in a wider cell than the rest. Each energy is taken against its own cell's clean slab."], "notes_on_the_results": {"doubts": ["Rh(CH2CHCHCH2)(Cp)* has a ring that lies on the slab, and holds its Rh by only one carbon, so it's well on the way to splitting."]}, "run_times": ["a search for a fragment's poses with the learned potential PET-MAD (121 atoms): 1,165 s on 16 vCPUs (AMD EPYC).", "a search for a step's saddles with the learned potential PET-MAD (122 atoms): 10,530 s on 16 vCPUs (Intel Xeon).", "rev-vdW-DF2 search for a saddle and its ends in our DFT code, with the learned potential PET-MAD choosing the steps (122 atoms): 6,665 s on 16 vCPUs (Intel Xeon).", "rev-vdW-DF2 relaxation of a slab in our DFT code (100 atoms): 59 s on 16 vCPUs (AMD EPYC).", "rev-vdW-DF2 single point on a slab in our DFT code, with a search for lower electronic states, 3 runs (100 to 122 atoms): 37 to 868 s each on 16 vCPUs (AMD EPYC).", "r²SCAN+rVV10 single point on a slab in our DFT code, with a search for lower electronic states, 2 runs (100 to 122 atoms): 352 to 605 s each on 16 vCPUs (AMD EPYC, Intel Xeon).", "optB88-vdW single point on a slab in our DFT code, with a search for lower electronic states, 2 runs (100 to 122 atoms): 75 to 124 s each on 16 vCPUs (AMD EPYC).", "RPBE single point on a slab in our DFT code, with a search for lower electronic states, 2 runs (100 to 122 atoms): 57 to 214 s each on 16 vCPUs (AMD EPYC, Intel Xeon).", "searches for saddles and their ends with a learned potential, and not DFT (122 atoms): 19 s on one shared H100.", "rev-vdW-DF2 force constants of an adsorbate by finite differences in our DFT code, 4 runs (122 atoms): 1,090 to 1,745 s each on 16 vCPUs (AMD EPYC, Intel Xeon)."]}